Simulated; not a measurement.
{"formula": "CuMn2(PO4)3", "space_group": "P-1", "property": "dielectric response", "method": {"name": "r²SCAN+U (U = 1.7 eV on Mn) finite displacements for the vibrations and the Born charges, by forces and Berry phases, and PBEsol+U (U = 7 eV on Cu and 3.9 eV on Mn) perturbation theory for the electronic permittivity, at 0 K, in its magnetic order", "program": "dft", "known_error": "In our tests on magnetic insulators, nearly all with a U, PBEsol's electronic permittivity on its own structures was typically 17% above the measured one (17 crystals, whose mean errors ran from 5 to 40%), and in CrN, where it stood in as it does here, both permittivities were about 35% above those of one measured film."}, "notes": ["The indices and the reflectance, at normal incidence, hold well below the gap and above the vibrations, and the polarisability is by Clausius and Mossotti's relation. A single permittivity is a mean over directions, and the single index and the reflectance follow from the mean electronic permittivity. The principal indices are listed lowest first, and the birefringence is their spread.", "Tensors have x along a and y in the plane of a and b, and a Born tensor is that of the atom at its site's listed position, with a row for each direction of the field. An element's sites are numbered in the structure's order.", "The listed frequencies are harmonic, at Γ and transverse, with each degenerate set given once. Stability away from Γ wasn't calculated.", "The remaining notes are on the crystal's structure and ground state.", "r²SCAN binds monovalent Cu in oxides too weakly against divalent Cu and the metal, by about 0.1 eV for each Cu atom in our test against measurement. So it makes Cu₂O unstable against CuO and Cu, though the real one is stable.", "r²SCAN+U can choose the wrong magnetic order, or give one to a crystal that really has none.", "With a U, an order of the d orbitals can distort a crystal far more than it really does."], "caution": "Some of these results are doubtful; see the notes after them.", "values": {"static_permittivity": 10.7, "electronic_permittivity": 5.13, "ionic_permittivity": 5.57, "refractive_index": 2.27, "principal_refractive_indices": [2.168, 2.297, 2.329], "birefringence": 0.161, "reflectance_below_the_gap": 0.15, "electronic_polarisability_Å3_per_formula_unit": 28.8, "static_permittivity_tensor": [[9.94, -0.06, -0.11], [-0.06, 10.9, 0.3], [-0.11, 0.3, 11.2]], "electronic_permittivity_tensor": [[5.39, -0.04, -0.04], [-0.04, 5.08, 0.29], [-0.04, 0.29, 4.93]], "born_charges_e": [{"site": "Cu1", "mean": 2.17, "tensor": [[3.19, -0.19, -0.7], [-0.11, 1.54, 0.2], [-0.9, 0.57, 1.76]]}, {"site": "Cu2", "mean": 2.42, "tensor": [[2.63, -0.24, 0.15], [-0.27, 1.99, -0.16], [0.02, -0.14, 2.65]]}, {"site": "Mn1", "mean": 3.68, "tensor": [[4.1, 0.04, -0.09], [-0.03, 3.82, 0.49], [-0.31, 0.44, 3.11]]}, {"site": "Mn2", "mean": 4.48, "tensor": [[4.68, -0.13, -0.04], [-0.6, 4.29, -0.65], [0.02, -0.02, 4.48]]}, {"site": "P1", "mean": 4.3, "tensor": [[4.61, -1.02, 0.18], [0.18, 4.64, 0.61], [1.56, 0.57, 3.64]]}, {"site": "P2", "mean": 4.52, "tensor": [[3.84, -0.02, -0.15], [0.09, 4.78, 1.0], [1.04, -0.3, 4.94]]}, {"site": "P3", "mean": 4.77, "tensor": [[4.66, -0.78, 0.24], [0.93, 5.41, 0.39], [-0.07, -0.94, 4.23]]}, {"site": "O1", "mean": -2.04, "tensor": [[-3.28, -0.89, -0.08], [-0.94, -1.5, -0.16], [-0.33, -0.1, -1.35]]}, {"site": "O2", "mean": -1.71, "tensor": [[-1.35, -0.08, 0.26], [-0.19, -1.37, 0.4], [0.02, 0.48, -2.4]]}, {"site": "O3", "mean": -2.03, "tensor": [[-1.91, 1.18, 0.97], [0.93, -2.53, -1.16], [0.55, -0.53, -1.67]]}, {"site": "O4", "mean": -1.86, "tensor": [[-1.98, -0.11, -0.41], [-0.4, -1.09, -0.84], [-0.59, -0.92, -2.52]]}, {"site": "O5", "mean": -1.93, "tensor": [[-1.27, -0.4, 0.53], [-0.33, -3.23, -0.36], [0.21, -0.42, -1.28]]}, {"site": "O6", "mean": -1.99, "tensor": [[-1.35, 0.81, 0.29], [0.13, -3.46, -0.25], [0.13, -0.4, -1.16]]}, {"site": "O7", "mean": -2.09, "tensor": [[-2.36, -0.78, -0.83], [-1.05, -1.9, -0.84], [-0.31, -0.33, -2.0]]}, {"site": "O8", "mean": -2.09, "tensor": [[-2.28, 1.41, -0.92], [0.96, -2.31, 1.0], [-0.7, 1.09, -1.69]]}, {"site": "O9", "mean": -1.91, "tensor": [[-2.01, 0.84, -0.77], [0.56, -1.6, 0.46], [-0.85, 0.78, -2.12]]}, {"site": "O10", "mean": -2.07, "tensor": [[-0.95, 0.2, 0.62], [0.25, -1.21, -1.31], [0.28, -0.87, -4.06]]}, {"site": "O11", "mean": -2.16, "tensor": [[-3.99, 1.32, -0.31], [1.37, -1.48, 0.12], [-0.97, 0.28, -1.01]]}, {"site": "O12", "mean": -2.15, "tensor": [[-2.08, -1.38, 0.79], [-1.65, -3.02, 1.08], [0.77, 0.96, -1.36]]}], "infrared_active_frequencies_cm-1": [84, 91, 105, 114, 125, 143, 146, 159, 169, 184, 191, 196, 210, 213, 234, 254, 262, 263, 275, 292, 301, 317, 339, 352, 378, 392, 399, 411, 431, 433, 442, 456, 491, 509, 531, 540, 549, 566, 596, 622, 646, 670, 827, 893, 957, 974, 1026, 1034, 1048, 1060, 1109, 1129, 1144, 1201], "permittivity_that_each_adds": [0.27, 0.18, 0.04, 0.06, 0.01, 0.15, 0.06, 0.08, 0.29, 0.27, 0.05, 0.01, 0.13, 0.05, 0.1, 0.17, 0.04, 0.07, 0.03, 0.03, 0.03, 0.26, 0.15, 0.15, 0.05, 0.26, 0.18, 0.36, 0.16, 0.08, 0.08, 0.19, 0.01, 0.03, 0.01, 0.01, 0.01, 0.02, 0.03, 0.08, 0.03, 0.0, 0.25, 0.11, 0.16, 0.36, 0.06, 0.04, 0.02, 0.04, 0.06, 0.05, 0.06, 0.08], "other_optical_frequencies_cm-1": [71, 99, 114, 134, 153, 157, 165, 179, 200, 202, 219, 224, 231, 254, 263, 274, 288, 307, 331, 348, 355, 366, 388, 391, 414, 437, 450, 462, 475, 491, 511, 529, 539, 559, 569, 609, 634, 645, 683, 833, 899, 947, 1001, 1015, 1035, 1050, 1059, 1079, 1133, 1154, 1178], "highest_polar_longitudinal_frequency_cm-1": 1246}, "structure": {"cell": {"a": 8.076, "b": 8.341, "c": 8.351, "alpha": 60.43, "beta": 61.3, "gamma": 87.26}, "sites": [["Cu", "1a", 0, 0, 0], ["Cu", "1e", 0.5, 0.5, 0], ["Mn", "2i", 0.0603, 0.3525, 0.2953], ["Mn", "2i", 0.4307, 0.1385, 0.7166], ["P", "2i", 0.2425, 0.0472, 0.1985], ["P", "2i", 0.2601, 0.7627, 0.7699], ["P", "2i", 0.2755, 0.4763, 0.4661], ["O", "2i", 0.0552, 0.689, 0.8366], ["O", "2i", 0.0729, 0.8843, 0.3946], ["O", "2i", 0.0945, 0.4917, 0.6326], ["O", "2i", 0.2228, 0.0931, 0.9991], ["O", "2i", 0.2365, 0.919, 0.8298], ["O", "2i", 0.2533, 0.2324, 0.1964], ["O", "2i", 0.2623, 0.4888, 0.2817], ["O", "2i", 0.2939, 0.2725, 0.5902], ["O", "2i", 0.3347, 0.6072, 0.8909], ["O", "2i", 0.392, 0.8651, 0.5234], ["O", "2i", 0.4444, 0.0147, 0.1518], ["O", "2i", 0.4547, 0.6338, 0.3488]], "relaxed_in": "r²SCAN+U (U = 1.7 eV on Mn)", "starting_structure": "a calculated one from the Alexandria database"}, "ground_state": {"method": "r²SCAN+U", "program": "dft", "energy_above_hull_meV_per_atom": 50, "magnetic_order": "ferrimagnetic", "kind_of_order_is_decided_in_this_method": false}, "notes_on_the_results": {"notes": ["Perturbation theory here doesn't take r²SCAN with spin, so the electronic permittivity is PBEsol+U's, on the same structure. HSE06 gave no electronic permittivity. In HSE06 the crystal doesn't keep its magnetic order. So PBEsol stood in for HSE06, with a U of 7 eV on Cu and 3.9 eV on Mn. In our tests PBEsol+U's value was 8 to 34% above HSE06's in seven magnets, and 81% in one with a narrow gap, so it doesn't compare well with another crystal's in HSE06.", "Of the 5.57 that the ions add to the mean permittivity, 0.36 comes from the vibration at 411 cm⁻¹ (kinetic energy 74% O and 20% Mn). The lowest vibration that adds 0.1 or more is at 84 cm⁻¹ (64% Cu and 26% O), and adds 0.27. The polar vibrations' mean frequency, weighted by what each adds and taken over inverse squares, is 208 cm⁻¹.", "The lowest optical vibration's kinetic energy is 82% O and 13% Mn, and the highest one's 63% O and 37% P.", "With so narrow a gap the electronic permittivity can be far off.", "The structure's symmetry forbids piezoelectricity.", "For comparison, the crystal was relaxed again and calculated wholly in PBEsol, with a U of 7 eV on Cu and 3.9 eV on Mn. Its volume there is 0.5% larger. Its gap on the k-mesh is then 0.74 eV. That gives a mean electronic permittivity of 5.22 and a static one of 10.9, with the lowest vibration at 67 cm⁻¹. That relaxation, and any run in PBEsol with phonons or Berry phases, count in this record's times, but not in its values.", "The remaining notes are on the crystal's structure and ground state.", "The crystal's relaxation moved far from the starting structure.", "The crystal's relaxation began in space group R-3c with 36 atoms in the primitive cell, and didn't keep that symmetry.", "The magnetic order is undecided, since the lowest states are too close to rank with confidence.", "The crystal has moments on Cu, which has no U, and in our tests on such compounds the gap in r²SCAN+U was typically a third of HSE06's."]}, "run_times": {"this_property": ["r²SCAN+U finite-difference Γ-point phonons with their ground state (36 atoms, 4×4×4 k-mesh, spin-polarised): 95 min on 16 vCPUs (Intel Xeon).", "r²SCAN+U single point with Berry-phase polarisation, 109 runs (36 atoms, 5×5×5 k-mesh, spin-polarised): 63 s to 4.0 min each on 16 vCPUs, summing to 4.7 h.", "HSE06 single point (36 atoms, 3×3×3 k-mesh, spin-polarised): 22 min on 16 vCPUs (Intel Xeon).", "PBEsol+U single point, 5 runs (36 atoms, spin-polarised): from 15 s (3×3×3 k-mesh) to 88 s (192 k-points) on 16 vCPUs, summing to 3.6 min.", "PBEsol+U search for the lowest filling of the orbitals (36 atoms, 8 k-points, spin-polarised, light settings): 33 s on 4 vCPUs (Intel Xeon).", "PBEsol+U single point with band energies, 4 runs (36 atoms, 5×5×5 k-mesh, spin-polarised): from 51 s (bands at 66 k-points) to 2.6 min (bands at 232 k-points) on 16 vCPUs (Intel Xeon), summing to 7.5 min.", "PBEsol+U DFPT permittivity and Born charges with their ground state (36 atoms, 4×4×4 k-mesh, further k-points of its own for the field's response, spin-polarised): 4.0 min on 16 vCPUs (Intel Xeon).", "PBEsol+U relaxation (36 atoms, 48 k-points, spin-polarised, 8 steps): 61 s on 16 vCPUs (AMD EPYC).", "PBEsol+U DFPT Γ-point phonons, permittivity and Born charges with their ground state (36 atoms, 4×4×4 k-mesh, further k-points of its own for the field's response, spin-polarised): 39 min on 16 vCPUs (Intel Xeon).", "Together these used 122 vCPU-hours."]}}